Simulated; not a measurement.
{"material": "amorphous SiO₂/largely crystalline HfO₂ with an oxide layer of 75% Ta and 25% Zr", "family": "dipole layers between amorphous silica and largely crystalline hafnia", "design": {"dopant": "Zr", "codopant": "Ta", "share": 75}, "added_cations_1e14_per_cm2": {"Ta": 5.44, "Zr": 1.81}, "method": "Learned potentials made this structure. NEP89 quenched the two films, and PET-MAD relaxed them, and then, with every mass set to 25 u, melted the middle of the stack at 5000 K, held it at 3200 K for 4.5 ps, cooled it to 1400 K in 9 ps and then to 100 K, and relaxed it. r²SCAN at 500 eV (PAW, Γ point, dipole correction) then relaxed it for up to 12 steps, towards 0.12 eV/Å. Atoms tagged 0 stayed where the potentials put them, and those tagged 2 moved as one body. The undoped stacks' and crystalline oxides' values were calculated beforehand in the DFT code, with the same PAW files. A threshold shift is the vacuum step of a blank, which is the same stack with a layer of HfO₂, less this stack's.", "check_against_measurements": "This method missed its check: for six elements, differences between mean shifts were 0.32 V off, where 0.25 was allowed and predicting no change gives 0.44. That supports a large change's direction, and not its size. The other quantities are unchecked. No measured shift was compared for Zr.", "limits": "There is no silicon channel, gate metal or fixed charge, and the layer was put at the interface by hand. The potentials have no explicit long-range electrostatics. PET-MAD's energies favour large dipoles more than r²SCAN's do, so it probably exaggerates differences between layers. The slab's free faces can set its gap. The melt's height is fixed by an assumed volume for each oxide, which the added thickness mostly repeats.", "note": "This is one small glass. Its step scatters from glass to glass by 0.6 to 1.2 V, depending on the layer, so only the mean of many is a prediction. A state's shares are as the DFT code divides it among the atoms, and another division would give other shares.", "zero_of_the_shifts": "The blank only adds HfO₂ to HfO₂, which should shift nothing, yet its vacuum step lies 0.26 ± 0.05 V from that of the stack with no layer, for an unknown cause. So the zero of these shifts is unsure by about that much, and those from the blank were mostly more negative than the measured ones. This layer's mean shift is negative from the blank and positive from the stack with no layer, so the calculation doesn't show which way it moves a threshold.", "threshold_shift_of_all_cells_V": {"mean": -0.092, "standard_error": 0.071, "cells": 126, "mean_from_the_stack_with_no_layer": 0.18}, "r2SCAN": {"vacuum_step_hafnia_less_silica_eV": -1.627, "slab_gap_eV": 4.016, "highest_filled_state_shares": {"O": 0.95, "Si": 0.0, "Hf": 0.04, "Ta": 0.01, "Zr": 0.0}, "lowest_empty_state_shares": {"O": 0.37, "Si": 0.01, "Hf": 0.02, "Ta": 0.58, "Zr": 0.01}, "threshold_shift_V": 0.525, "largest_force_left_eV_per_angstrom": 0.052, "dopants": {"Ta": {"effective_coordination_number": 5.43, "oxygen_bond_angstrom": 1.963, "share_of_its_oxygens_on_Si": 0.21, "share_of_its_oxygens_on_Hf": 0.54}, "Zr": {"effective_coordination_number": 4.26, "oxygen_bond_angstrom": 2.026, "share_of_its_oxygens_on_Si": 0.22, "share_of_its_oxygens_on_Hf": 0.44}}, "Si_O_Si_bridges": 44, "oxygens_on_one_Si": 8, "O_O_bonds": 0}, "structure_from_the_learned_potentials": {"cell_angstrom": [10.5, 10.5, 30.0], "elements": "O Si O Si O O Si Si O Si O Si O O O O Si O O O O Si Si O O O Si O O O O O Si O O O O Si O O O O Si O O Si Si Si O O O Si O O Si O O O O O O Si Si O O O O O Si Si Si Si O O O O O Hf O Hf O Hf O O O O Hf O O O Hf O O O Hf Hf O O O O O Hf O O O Hf O O O O O Hf Hf Hf Hf Hf Hf O O Hf O O O O Hf Hf O Hf O O Hf O Hf O O O O Hf Hf Hf O O O O Ta Ta O Ta Ta O O O Ta O O Zr O Ta O O O O O O O O O Zr O O O", "tags": "110001111000001110101000011001101010100010010100000011001001111111111100121211121111221212211211111221221222122112122122212212122222111122121211111111111111111111111111111", "positions_angstrom": [[0.765, 0.176, 13.132], [4.869, 0.222, 13.124], [5.775, 4.204, 5.7], [0.482, 7.724, 6.344], [7.397, 4.171, 7.71], [2.724, 3.559, 10.046], [5.645, 0.04, 10.921], [2.115, 9.876, 12.634], [5.082, 0.071, 14.691], [7.151, 4.893, 6.263], [1.87, 5.605, 8.579], [2.647, 4.184, 8.589], [4.549, 8.046, 6.601], [10.038, 4.964, 7.575], [7.254, 2.641, 9.819], [5.436, 9.461, 12.187], [5.664, 7.007, 10.084], [0.224, 9.252, 5.799], [7.136, 7.805, 10.076], [6.677, 8.81, 7.714], [5.516, 1.292, 12.004], [1.114, 0.074, 6.252], [10.056, 5.0, 5.944], [2.691, 8.866, 8.504], [0.391, 0.531, 7.62], [1.164, 4.907, 11.704], [2.295, 3.717, 11.581], [0.072, 7.45, 7.919], [1.223, 1.496, 5.47], [10.058, 5.984, 10.009], [2.807, 1.051, 16.696], [8.544, 4.627, 5.439], [3.347, 9.141, 9.963], [0.797, 4.043, 5.463], [1.508, 2.411, 12.076], [3.434, 2.932, 5.755], [6.924, 10.327, 9.952], [5.918, 7.465, 7.232], [4.088, 4.281, 7.854], [10.306, 6.548, 5.461], [5.709, 5.029, 13.702], [8.363, 1.619, 7.805], [0.286, 5.98, 8.6], [9.341, 3.665, 11.08], [2.669, 10.062, 6.305], [8.36, 1.575, 13.583], [9.507, 0.617, 8.427], [7.537, 9.067, 9.06], [5.611, 6.534, 8.525], [2.092, 7.518, 6.292], [8.942, 9.605, 8.532], [4.738, 3.371, 6.657], [8.144, 1.464, 11.987], [9.678, 1.322, 9.893], [7.131, 2.637, 8.195], [1.788, 3.089, 7.717], [2.354, 8.66, 13.662], [5.706, 2.26, 7.428], [6.842, 6.506, 6.295], [9.291, 5.975, 12.425], [4.316, 10.453, 9.961], [8.602, 2.27, 10.678], [4.63, 5.328, 12.538], [4.325, 7.897, 10.293], [3.436, 6.356, 13.006], [2.169, 9.325, 11.093], [5.628, 8.526, 16.989], [3.705, 4.004, 12.31], [0.822, 1.819, 13.414], [10.087, 5.061, 11.322], [1.808, 2.898, 6.079], [3.081, 8.616, 6.939], [0.334, 7.783, 18.731], [2.1, 8.978, 24.557], [9.315, 2.528, 19.868], [5.601, 8.976, 24.553], [7.218, 7.863, 18.813], [0.276, 6.499, 20.315], [5.898, 8.246, 20.909], [3.851, 2.579, 24.119], [5.613, 0.837, 17.524], [3.647, 1.345, 20.424], [7.519, 10.417, 19.114], [3.459, 5.504, 18.602], [3.854, 4.048, 22.728], [7.353, 4.047, 22.737], [5.559, 2.744, 17.778], [2.109, 6.535, 24.501], [2.118, 7.774, 20.517], [0.35, 4.051, 22.74], [7.35, 2.574, 24.123], [9.804, 2.313, 13.684], [5.603, 0.563, 20.768], [9.1, 6.534, 24.508], [3.819, 6.5, 20.457], [0.439, 1.382, 20.357], [2.085, 0.069, 20.876], [4.289, 7.807, 19.038], [2.141, 5.286, 20.814], [2.104, 3.727, 24.549], [7.355, 1.322, 22.537], [5.713, 9.38, 19.313], [3.859, 6.576, 22.542], [0.343, 1.325, 22.542], [1.297, 2.112, 18.627], [5.603, 5.166, 23.025], [0.348, 9.297, 22.743], [7.354, 6.575, 22.546], [8.386, 5.899, 17.738], [3.849, 9.296, 22.736], [9.099, 3.726, 24.557], [8.879, 3.898, 18.313], [4.162, 6.946, 17.205], [3.852, 7.828, 24.129], [2.044, 9.077, 19.014], [0.35, 7.83, 24.136], [9.101, 5.166, 23.032], [2.063, 2.71, 20.744], [5.602, 1.282, 24.489], [7.351, 7.827, 24.133], [3.85, 1.322, 22.537], [9.214, 0.166, 20.922], [7.353, 9.294, 22.738], [5.602, 6.532, 24.502], [9.216, 9.179, 19.141], [0.349, 2.578, 24.127], [4.014, 2.878, 19.114], [5.602, 10.41, 23.02], [0.353, 6.577, 22.551], [9.099, 8.978, 24.561], [2.099, 10.414, 23.026], [5.598, 3.724, 24.549], [7.329, 6.726, 20.539], [0.362, 4.804, 19.02], [4.997, 3.375, 15.942], [8.955, 5.39, 20.812], [2.099, 1.286, 24.493], [9.099, 10.414, 23.026], [7.593, 1.434, 20.411], [2.104, 5.167, 23.027], [5.931, 6.048, 16.465], [9.097, 1.284, 24.5], [9.959, 3.007, 16.975], [5.636, 5.525, 20.829], [7.39, 7.267, 16.908], [6.553, 4.034, 15.147], [8.751, 8.905, 17.103], [1.195, 2.15, 16.566], [2.037, 6.849, 14.186], [5.478, 5.848, 11.217], [0.696, 5.448, 14.322], [0.21, 0.419, 16.151], [2.13, 3.93, 19.036], [0.164, 7.832, 14.614], [0.389, 10.295, 18.991], [4.235, 10.276, 16.508], [7.204, 2.523, 14.238], [9.445, 6.223, 14.27], [7.289, 3.592, 16.932], [8.407, 0.121, 14.278], [9.125, 7.875, 20.64], [2.897, 6.485, 15.713], [2.125, 3.788, 17.124], [6.949, 2.972, 19.284], [3.8, 10.302, 19.045], [3.277, 0.442, 12.898], [2.908, 8.685, 17.116], [9.631, 9.526, 15.388], [8.358, 4.925, 14.965], [1.604, 2.371, 14.696], [8.181, 7.518, 15.117]]}, "structure_after_r2SCAN": {"cell_angstrom": [10.5, 10.5, 30.0], "elements": "O Si O Si O O Si Si O Si O Si O O O O Si O O O O Si Si O O O Si O O O O O Si O O O O Si O O O O Si O O Si Si Si O O O Si O O Si O O O O O O Si Si O O O O O Si Si Si Si O O O O O Hf O Hf O Hf O O O O Hf O O O Hf O O O Hf Hf O O O O O Hf O O O Hf O O O O O Hf Hf Hf Hf Hf Hf O O Hf O O O O Hf Hf O Hf O O Hf O Hf O O O O Hf Hf Hf O O O O Ta Ta O Ta Ta O O O Ta O O Zr O Ta O O O O O O O O O Zr O O O", "tags": "110001111000001110101000011001101010100010010100000011001001111111111100121211121111221212211211111221221222122112122122212212122222111122121211111111111111111111111111111", "positions_angstrom": [[1.047, 0.166, 13.301], [5.124, 0.283, 13.112], [5.775, 4.204, 5.7], [0.482, 7.724, 6.344], [7.397, 4.171, 7.71], [2.835, 3.547, 10.027], [5.695, 0.074, 10.867], [2.407, 9.898, 12.737], [5.528, 0.131, 14.637], [7.151, 4.893, 6.263], [1.87, 5.605, 8.579], [2.647, 4.184, 8.589], [4.549, 8.046, 6.601], [10.038, 4.964, 7.575], [7.318, 2.652, 9.829], [5.552, 9.502, 12.138], [5.712, 7.001, 10.081], [0.224, 9.252, 5.799], [7.168, 7.813, 10.071], [6.677, 8.81, 7.714], [5.665, 1.339, 11.928], [1.114, 0.074, 6.252], [10.056, 5.0, 5.944], [2.691, 8.866, 8.504], [0.391, 0.531, 7.62], [1.308, 4.852, 11.683], [2.475, 3.7, 11.576], [0.072, 7.45, 7.919], [1.223, 1.496, 5.47], [10.118, 5.978, 10.032], [3.408, 1.055, 16.614], [8.544, 4.627, 5.439], [3.399, 9.141, 9.957], [0.797, 4.043, 5.463], [1.758, 2.357, 12.082], [3.434, 2.932, 5.755], [6.964, 10.359, 9.905], [5.918, 7.465, 7.232], [4.088, 4.281, 7.854], [10.306, 6.548, 5.461], [5.98, 4.982, 13.706], [8.363, 1.619, 7.805], [0.286, 5.98, 8.6], [9.432, 3.681, 11.093], [2.669, 10.062, 6.305], [8.659, 1.652, 13.643], [9.507, 0.617, 8.427], [7.537, 9.067, 9.06], [5.611, 6.534, 8.525], [2.092, 7.518, 6.292], [8.942, 9.605, 8.532], [4.738, 3.371, 6.657], [8.315, 1.511, 12.064], [9.71, 1.325, 9.885], [7.131, 2.637, 8.195], [1.788, 3.089, 7.717], [2.808, 8.702, 13.737], [5.706, 2.26, 7.428], [6.842, 6.506, 6.295], [9.563, 6.007, 12.47], [4.365, 10.456, 9.917], [8.67, 2.289, 10.7], [4.875, 5.281, 12.559], [4.37, 7.89, 10.296], [3.744, 6.36, 13.046], [2.325, 9.364, 11.188], [6.329, 8.522, 17.038], [3.889, 4.01, 12.293], [1.123, 1.841, 13.471], [10.233, 5.044, 11.332], [1.808, 2.898, 6.079], [3.081, 8.616, 6.939], [1.115, 7.736, 18.752], [2.884, 8.863, 24.55], [10.066, 2.455, 19.905], [6.384, 8.86, 24.546], [7.895, 7.854, 18.859], [1.049, 6.444, 20.318], [6.558, 8.132, 20.918], [4.635, 2.463, 24.112], [6.338, 0.873, 17.438], [4.394, 1.306, 20.431], [8.259, 10.365, 19.104], [4.205, 5.491, 18.59], [4.637, 3.933, 22.721], [8.137, 3.931, 22.73], [6.286, 2.743, 17.83], [2.893, 6.42, 24.494], [2.862, 7.688, 20.564], [1.134, 3.936, 22.734], [8.134, 2.458, 24.117], [10.117, 2.371, 13.684], [6.358, 0.484, 20.767], [9.884, 6.419, 24.502], [4.611, 6.46, 20.454], [1.187, 1.318, 20.358], [2.867, -0.023, 20.863], [4.926, 7.83, 19.037], [2.954, 5.199, 20.815], [2.888, 3.611, 24.542], [8.139, 1.206, 22.53], [6.434, 9.332, 19.34], [4.643, 6.461, 22.536], [1.127, 1.21, 22.536], [2.047, 2.068, 18.648], [6.387, 5.05, 23.018], [1.132, 9.181, 22.736], [8.137, 6.459, 22.539], [8.993, 5.908, 17.826], [4.633, 9.181, 22.729], [9.882, 3.61, 24.55], [9.498, 3.896, 18.397], [4.793, 6.942, 17.197], [4.636, 7.712, 24.123], [2.816, 9.024, 19.075], [1.134, 7.714, 24.13], [9.884, 5.051, 23.026], [2.798, 2.629, 20.78], [6.386, 1.167, 24.482], [8.135, 7.711, 24.126], [4.633, 1.206, 22.53], [9.978, 0.064, 20.914], [8.137, 9.178, 22.732], [6.386, 6.417, 24.496], [9.984, 9.124, 19.14], [1.133, 2.463, 24.12], [4.754, 2.872, 19.176], [6.386, 10.295, 23.013], [1.137, 6.462, 22.544], [9.882, 8.862, 24.554], [2.883, 10.298, 23.019], [6.382, 3.609, 24.543], [8.089, 6.64, 20.526], [1.11, 4.773, 19.072], [5.508, 3.499, 16.132], [9.691, 5.29, 20.786], [2.883, 1.171, 24.487], [9.883, 10.298, 23.02], [8.364, 1.351, 20.416], [2.888, 5.052, 23.02], [6.558, 6.072, 16.413], [9.881, 1.168, 24.493], [10.594, 3.006, 17.097], [6.41, 5.43, 20.809], [8.032, 7.31, 16.946], [6.969, 4.2, 15.225], [9.455, 8.84, 17.13], [1.802, 2.16, 16.598], [2.481, 6.91, 14.321], [5.63, 5.834, 11.206], [1.128, 5.522, 14.367], [0.73, 0.463, 16.199], [2.864, 3.884, 19.058], [0.624, 7.9, 14.631], [1.15, 10.242, 18.991], [4.879, 10.323, 16.534], [7.565, 2.647, 14.32], [9.884, 6.299, 14.278], [7.897, 3.661, 16.963], [8.779, 0.222, 14.385], [9.872, 7.788, 20.62], [3.435, 6.496, 15.794], [2.77, 3.78, 17.145], [7.707, 2.915, 19.329], [4.548, 10.335, 18.983], [3.521, 0.517, 12.996], [3.602, 8.711, 17.119], [10.138, 9.64, 15.36], [8.802, 5.032, 15.009], [1.963, 2.43, 14.701], [8.668, 7.636, 15.117]]}, "run_times": ["melt and quench of 2 cells with the learned potential PET-MAD, 64 runs (171 atoms): 2,105 to 7,622 s each on 4 vCPUs (AMD EPYC, Intel Xeon).", "r²SCAN relaxation, 127 runs (171 atoms): 131 to 678 s each on 16 vCPUs (AMD EPYC, Intel Xeon).", "HSE06 single point, 4 runs (171 atoms): 549 to 724 s each on 16 vCPUs (AMD EPYC)."]}